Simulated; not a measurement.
{"formula": "NdB6", "space_group": "Pm-3m", "property": "relaxed structure and ground state", "method": {"name": "r²SCAN", "program": "VASP 6.6.1", "in_general": "The crystal is relaxed with density functional theory in VASP, a plane-wave PAW code, using r²SCAN, a meta-GGA functional, with spin. DFT starts from a learned potential's guess (PET-MAD or PET-OMat) where that lies near the starting structure, and from the starting structure too where the guess goes far. A few collinear magnetic orders are tried wherever a moment survives, and the relaxation keeps the starting symmetry unless such an order lowers it. All this is at 0 K, for perfectly ordered crystals, without zero-point energy, spin–orbit coupling, a Hubbard U or long-range dispersion forces. VASP gives the energies, forces and stresses, and our own optimiser moves the atoms and the cell, with the stress corrected for the finite cutoff.", "caveats": ["Holding 4f in the core leaves false steps in formation energy. Beyond La's own error against measurement, our sesquioxides in plain r²SCAN are bound too weakly by 0.4 eV for each Pr, 0.2 for Nd and 0.1 for Sm, Gd or Lu, and too strongly by 0.1 for Tb to Er and 0.25 for Tm.", "The steps are smaller in halides and alloys. The energy above competing phases mostly cancels these steps. A frozen 4f shell overstates the lanthanides' contraction. In our r²SCAN tests against measured cells, insulators' volumes were typically 2% too large with Pr or Nd and 1 to 2% too small with Dy to Tm, against 0.5% too large with Y, La or Lu.", "Our PAW files hold the 4f electrons of Nd in the core, as those of a trivalent ion, so its 4f moments and levels are left out unless a method treats that shell by name."]}, "notes": ["Nd is calculated as trivalent, with its 4f electrons held in the core, so their moment and levels are left out.", "Holding 4f in the core leaves false steps in formation energy. Beyond La's own error against measurement, our sesquioxides in plain r²SCAN are bound too weakly by 0.4 eV for each Pr, 0.2 for Nd and 0.1 for Sm, Gd or Lu, and too strongly by 0.1 for Tb to Er and 0.25 for Tm. The steps are smaller in halides and alloys. The energy above competing phases mostly cancels these steps. A frozen 4f shell overstates the lanthanides' contraction. In our r²SCAN tests against measured cells, insulators' volumes were typically 2% too large with Pr or Nd and 1 to 2% too small with Dy to Tm, against 0.5% too large with Y, La or Lu."], "structure": {"cell": {"a": 4.127}, "sites": [["Nd", "1a", 0, 0, 0], ["B", "6f", 0.1997, 0.5, 0.5]], "relaxed_in": "r²SCAN", "starting_structure": "a measured one from the Crystallography Open Database", "before_relaxation": {"space_group": "Pm-3m", "cell": {"a": 4.128}, "sites": [["Nd", "1a", 0, 0, 0], ["B", "6f", 0.207, 0.5, 0.5]]}}, "values": {"volume_Å3_per_atom": 10.05, "density_g_per_cm3": 4.94, "formation_energy_eV_per_atom": -0.548, "band_gap_eV": 0.0, "magnetic_order_without_4f_moments": "none"}, "measured": ["Measured at an unlisted temperature: a = 4.128 Å (Blum and Bertaut, Acta Crystallographica 7, 81, 1954; COD 2311004). The relaxed volume is 0.1% smaller. In the measured cell, the relaxed fractional coordinates put every atom within 0.03 Å of its measured place."], "notes_on_the_results": {"notes": ["Relaxed NdB₆: space group Pm-3m, 7 atoms in the primitive cell, 10.05 Å³ per atom, 4.94 g/cm³", "Neighbours: Nd has 24 B at 3.03 Å. B has 5 B (1 at 1.65 and 4 at 1.75 Å) and 4 Nd at 3.03 Å.", "Formation energy: −0.548 eV per atom, from double hcp Nd (space group P6_3/mmc) and α-rhombohedral B (space group R-3m).", "Magnetism: no moments survive from a start with parallel spins. Nd's 4f moment is left out, since its 4f electrons are held in the core.", "Band gap (r²SCAN): none, so it is a metal. The density of states at the Fermi level, averaged over about 0.1 eV, is 0.11 per eV per atom."]}, "run_times": {"this_calculation": ["VASP, r²SCAN single point, 2 runs (7 atoms): 18 s (5×5×5 k-mesh, spin-polarised, light settings) and 30 s (686 k-points) on 4 vCPUs (AMD EPYC).", "The learned potential PET-OMat, finite-difference Hessian to precondition DFT's relaxation (7 atoms): 13 s on 4 vCPUs (AMD EPYC).", "VASP, r²SCAN relaxation (7 atoms, 250 k-points, 2 steps): 36 s on 4 vCPUs (AMD EPYC).", "VASP, r²SCAN single point with band energies (7 atoms, 686 k-points, bands at 78 k-points): 49 s on 4 vCPUs (AMD EPYC).", "Together these used 9.7 vCPU-minutes."]}}